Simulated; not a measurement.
{"formula": "Nb4Ni2N", "space_group": "Fd-3m", "property": "dilute substitutional solute", "of": {"solute": "Cr"}, "method": {"name": "r²SCAN supercell, relaxed in a fixed cell and corrected for its strain", "program": "dft", "known_error": "In pure non-magnetic metals, plain r²SCAN missed 22 measured heats of solution by 0.13 eV on average and up to 0.5, 32 changes of volume by 0.6 Å³ and up to 3.8, with transition metals' the worst, and 18 bindings with a vacancy by 0.07 eV and up to 0.2, and all three heats at saturation were 0.3 to 0.7 eV too high; no compound was checked."}, "notes": ["One atom of Cr took the place of one of Nb or Ni or N in a supercell of 56 atoms that repeats every 8.2 Å, and the atoms were relaxed in the fixed cell. Each of four unlike sites was calculated.", "An element's sites are numbered in the order in which the structure lists them."], "caution": "Some of these results are doubtful; see the notes after them.", "structure": {"origin_choice": 2, "cell": {"a": 11.586}, "sites": [["Nb", "16c", 0, 0, 0], ["Nb", "48f", 0.4423, 0.125, 0.125], ["Ni", "32e", 0.2042, 0.2042, 0.2042], ["N", "16d", 0.5, 0.5, 0.5]], "relaxed_in": "r²SCAN", "starting_structure": "a calculated one from the Materials Cloud three-dimensional crystals database, as copied in the data set Massive Atomic Diversity"}, "values": {"replaces": "Nb", "site": ["Nb", "16c", 0, 0, 0], "heat_of_solution_from_its_element_eV": 0.35, "chemical_potential_of_the_replaced_atom_for_that_heat_from_its_element_eV": -0.46, "heat_of_solution_at_saturation_eV": 0.35, "change_of_volume_Å3_per_solute_atom": -5.7, "solute_moment_μB": 1.9}, "ground_state": {"method": "r²SCAN", "program": "dft", "energy_above_hull_meV_per_atom": 0, "magnetic_order": "none"}, "notes_on_the_results": {"notes": ["Its heat of solution on Nb1 is 0.35 eV, counted from antiferromagnetic bcc Cr (space group Im-3m). That is for the growth of the host that favours the solute most, with a chemical potential, counted from the element at 0 K, of −0.46 eV for Nb, in equilibrium with solid Nb₂N from the Materials Project and solid NbNi₃ from the Materials Project. The heat would be 0.51 eV on Ni, 0.80 eV on Nb2 and 3.95 eV on N, in the growth that favours each. So those differences needn't be site preferences. The Cr prefers the site of Nb1 to that of Ni by 0.61 eV where the host is grown poorest in Nb, the site of Ni to that of Nb1 by 0.30 eV where it is poorest in Ni, and the site of Ni to that of Nb1 by 0.13 eV where it is poorest in N. None of the compounds of Cr that were calculated would form first in that growth, so the heat at saturation is the same. The higher the heat at saturation, the less dissolves. r²SCAN puts the magnetic metal Cr too low in energy beside many of its compounds, so a heat that is counted from it may be some tenths of an eV too high, above all where the solute loses its moment.", "With the Cr on Nb1, relaxing moves the nearest atoms: 6 Ni by 0.08 Å inwards. The Cr stays on the site, and as nearest neighbours has 6 Ni at 2.40 Å. By the cell's stress and the host's bulk modulus, each atom of Cr would shrink the crystal by 5.7 Å³, or 41% of a mean atom's volume. For the fixed cell's strain, 0.02 eV has been taken off its energy there. The Cr has a moment of 1.90 μB. A real solute's may fluctuate or be screened, which this calculation can't show, and its size and heat depend on it. The cell has a net moment of 0.68 μB, along the solute's.", "On Ni the Cr would change the volume by +2.8 Å³, has a moment of 2.45 μB, and has 9 Nb at 2.58 to 3.00 Å and 3 Ni at 2.68 Å. On Nb2 it would change the volume by −3.7 Å³, has a moment of 2.39 μB, and has 2 N at 2.10 Å. On N it would change the volume by +10.6 Å³, ends 0.90 Å off the site, has next to no moment, and has 3 Nb at 2.15 to 2.37 Å.", "No site between the atoms was calculated. Each cell was relaxed again after the Cr had been pushed 0.3 Å off its place, so that no symmetry could hold it. That lowered the cell's energy by 0.56 eV for the lone Cr on N, and the results above are for that form. A lower form may still have been missed. Zero-point motion and the entropy of vibrations are left out."]}, "run_times": {"this_property": ["Choice of a supercell: 2 s on 16 vCPUs (Intel Xeon).", "r²SCAN single point, 13 runs: from 36 s (56 atoms, 25 k-points, spin-polarised) to 11 min (56 atoms, 196 k-points) on 16 vCPUs, summing to 48 min.", "r²SCAN relaxation in a fixed cell, 20 runs (56 atoms, 25 k-points): from 27 s (4 steps) to 6.4 min (spin-polarised, 9 steps) on 16 vCPUs, summing to 40 min.", "Together these used 24 vCPU-hours.", "Its runs, timed or not, include those on the perfect crystal, but not any shared ones behind its elements' energies and its competing phases."]}}